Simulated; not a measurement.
{"formula": "Cs2Co3CrF12", "space_group": "R-3m", "property": "relaxed structure and formation energy", "method": {"name": "r²SCAN+U (U = 2.3 eV on Co and 1 eV on Cr)", "program": "dft", "known_error": "On oxides and halides with a U in our tests, it missed measured formation enthalpies by 0.03 eV per atom and volumes by 1% on average. Its competing phases and elements may have used any of our builds. Put on one zero, their energies agreed within 0.13 meV per atom in nine of ten, but about one magnetic run in fifty ended in another state."}, "notes": ["A learned potential took the relaxation's first steps, and DFT finished it. No distortion of lower symmetry was looked for, except any that an order of spins or orbitals brings, so the crystal may be unstable against one.", "The hull is built from a list of measured and predicted phases of these elements, in the same method. Most of those were relaxed by a learned potential and then loosely by DFT, which in a few left the potential's cell as it was.", "The energies of the metals with a U, and of O₂, F₂ and Cl₂, each have a shift that is fitted to measured formation enthalpies.", "In our tests on fluorides of Cr and Co, the method favoured the metal's higher valence by about 0.2 eV per metal atom, which bears on the energy above the hull.", "The states at the Fermi level are averaged over about 0.1 eV.", "A label such as F1 counts that element's sites, in the structure's order.", "The formation energy is relative to bcc Cs, Co's fitted energy, Cr's fitted energy and F₂'s fitted energy.", "Our list of phases has no other structure of this formula, so none was compared.", "r²SCAN+U can choose the wrong magnetic order, or give one to a crystal that really has none."], "caution": "Some of these results are doubtful; see the notes after them.", "structure": {"cell": {"a": 7.316, "c": 18.095}, "sites": [["Cs", "6c", 0, 0, 0.3773], ["Co", "9d", 0.5, 0, 0.5], ["Cr", "3a", 0, 0, 0], ["F", "18h", 0.1251, 0.8749, 0.9411], ["F", "18h", 0.1287, 0.8713, 0.1909]], "relaxed_in": "r²SCAN+U (U = 2.3 eV on Co and 1 eV on Cr)", "before_relaxation": {"source": "a calculated one from the Alexandria database", "space_group": "R-3m", "cell": {"a": 7.388, "c": 18.27}, "sites": [["Cs", "6c", 0, 0, 0.3758], ["Co", "9d", 0.5, 0, 0.5], ["Cr", "3a", 0, 0, 0], ["F", "18h", 0.1267, 0.8733, 0.9412], ["F", "18h", 0.1289, 0.8711, 0.1921]]}}, "values": {"formation_energy_eV_per_atom": -2.687, "energy_above_hull_meV_per_atom": 3, "band_gap_eV": 0.0, "states_at_fermi_level_per_eV_per_atom": 0.15, "unenhanced_sommerfeld_coefficient_mJ_per_K2_per_mol_of_atoms": 0.36, "density_g_per_cm3": 4.29, "volume_Å3_per_atom": 15.53, "magnetic_order": "ferrimagnetic", "kind_of_order_is_decided_in_this_method": false, "net_moment_μB_per_formula_unit": 7.0, "dimensions_of_bonding": 3, "is_polar": false, "nearest_neighbours_Å": {"Cr–F": 1.91, "Co–F": 1.97, "Cs–F": 3.15}, "neighbours": {"Cs": "6 F (3 at 3.15 and 3 at 3.23 Å) [CsF₆ octahedron; 12 more F at 3.71 to 3.75 Å]", "Co": "6 F (4 at 1.97 and 2 at 2.02 Å) [CoF₆ octahedron]", "Cr": "6 F at 1.91 Å [CrF₆ octahedron]", "F1": "1 Cr at 1.91 Å, 1 Co at 2.02 Å (Cr–F–Co 139°) and 1 Cs at 3.23 Å", "F2": "2 Co at 1.97 Å (137° apart) and 1 Cs at 3.15 Å"}, "shortest_distances_of_other_pairs_Å": {"Co–Co": 3.66, "Co–Cr": 3.68}, "lowest_mixture_of_other_formulas": [{"formula": "CsCo2F6", "space_group": "Imma", "share_of_atoms": 0.5, "formation_energy_eV_per_atom": -2.489, "structure_is_by_analogy": true}, {"formula": "CsCoCrF6", "space_group": "Imma", "share_of_atoms": 0.5, "formation_energy_eV_per_atom": -2.891, "structure_is_from": "the Materials Project"}], "energy_above_that_mixture_meV_per_atom": 3}, "notes_on_the_results": {"notes": ["Through its 6 F, Co shares corners with 4 Co (Co–F–Co 137°) and 2 Cr. Through its 6 F, Cr shares corners with 6 Co. That count leaves out Cs.", "The relaxed crystal is itself among the listed phases, one from Alexandria.", "The magnetic order is undecided, since the lowest states are too close to rank with confidence.", "Occupations of the d shells' natural orbitals, out of 1 for each spin, with U = 2.3 eV on Co and 1 eV on Cr: Co, majority 1.00 × 4, 0.99 and minority 1.00, 0.73, 0.13, 0.10, 0.04; Cr, majority 0.97 × 3, 0.24 × 2 and minority 0.20 × 2, 0.09 × 2, 0.08.", "The electrons with a U may settle in several states, and this is the lowest that a search found in this cell.", "Any gap is under 0.05 eV. Its Fermi level lies about 0.3 eV below a gap of about 2.3 eV, with 1 hole between them for every 18 atoms.", "The crystal comes out as a metal with its U, which suits insulators: a U favours moments, and an order of charges or orbitals that would open a gap can be missed."]}, "run_times": {"relaxation_and_ground_state": ["The learned potential PET-OMat, first guess at the structure, which DFT may not use (18 atoms): 8 s on 4 vCPUs (AMD EPYC).", "r²SCAN+U single point, 7 runs (18 atoms, spin-polarised): from 20 s (25 k-points, light settings) to 46 s (100 k-points, light settings) on 4 vCPUs (Intel Xeon), summing to 3.9 min.", "r²SCAN+U single point, 11 runs (spin-polarised): from 14 s (18 atoms, 128 k-points, light settings) to 98 s (36 atoms, 200 k-points) on 16 vCPUs, summing to 8.8 min.", "r²SCAN+U search for the lowest filling of the orbitals, 2 runs (18 atoms, 2×2×2 k-mesh, spin-polarised, light settings): 24 s to 19 min each on 4 vCPUs (Intel Xeon).", "r²SCAN+U relaxation, 2 runs (spin-polarised): 25 s (18 atoms, 5×5×5 k-mesh, 5 steps) and 29 s (36 atoms, 32 k-points, 4 steps) on 16 vCPUs (Intel Xeon).", "r²SCAN+U single point (18 atoms, 100 k-points, light settings): 51 s on 4 vCPUs (Intel Xeon).", "r²SCAN+U single point with band energies, 2 runs (18 atoms, 400 k-points, spin-polarised): 26 s (bands at 15 k-points) and 66 s (bands at 102 k-points) on 16 vCPUs (Intel Xeon).", "Together these used 4.6 vCPU-hours."]}}